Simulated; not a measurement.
{"formula": "Ag3P2S8", "space_group": "P-3m1", "property": "magnetic ground state among collinear orders", "method": {"name": "r²SCAN+rVV10", "program": "dft", "known_error": "On metals with no moment on V to Ni or in an f shell in our tests, it told rightly whether a magnet has a net moment or is an antiferromagnet in 4 of 7, gave moments to 7 of 18 that have no magnetic order, and made weak magnets' moments several times too large. Its competing phases and elements may have used any of our builds. Put on one zero, their energies agreed within 0.13 meV per atom in nine of ten, but about one magnetic run in fifty ended in another state."}, "notes": ["The moments are spins alone, and a site's is that within a sphere whose radius is about 0.4 of its atom's shortest bond.", "A label such as S1 counts that element's sites, in the structure's order.", "r²SCAN+rVV10 can give a metal moments that are too large, or that the real one lacks, and can choose the wrong order."], "caution": "Some of these results are doubtful; see the notes after them.", "structure": {"cell": {"a": 7.791, "c": 6.083}, "sites": [["Ag", "3e", 0.5, 0, 0], ["P", "2d", "1/3", "2/3", 0.3738], ["S", "2d", "1/3", "2/3", 0.6972], ["S", "6i", 0.1923, 0.8077, 0.2376]], "relaxed_in": "r²SCAN+rVV10", "starting_structure": "a calculated one from the Open Quantum Materials Database"}, "values": {"magnetic_order": "ferromagnetic", "kind_of_order_is_decided_in_this_method": false, "net_moment_μB_per_formula_unit": 2.88, "magnetisation_T": 0.1, "site_moments_μB": {"Ag": 0.25, "S1": 0.06, "S2": 0.18}, "spin_polarisation_at_fermi_level_percent": -9, "list_of_orders": [{"order": "parallel spins", "energy_meV_per_magnetic_atom": 0}, {"order": "spins opposed in none of the Ag–Ag pairs at 3.90 Å, all at 6.08 Å and none at 6.75 Å", "energy_meV_per_magnetic_atom": 2.3}, {"order": "spins opposed in 2/3 of the Ag–Ag pairs at 3.90 Å, all at 6.08 Å and 2/3 at 6.75 Å", "energy_meV_per_magnetic_atom": 9.1}, {"order": "spins opposed in 2/3 of the Ag–Ag pairs at 3.90 Å, all at 6.08 Å and 1/3 at 6.75 Å", "energy_meV_per_magnetic_atom": 9.6}]}, "ground_state": {"method": "r²SCAN+rVV10", "program": "dft", "energy_above_hull_meV_per_atom": 95}, "notes_on_the_results": {"notes": ["By their coarse meshes of k-points, the list's energies can be several meV off.", "The polarisation is averaged over about 0.1 eV, and is negative since it favours the minority spin.", "The crystal's relaxation moved far from the starting structure.", "The crystal's strongest bonds, judged by their lengths, formed layers before its relaxation, and now form a three-dimensional network.", "The magnetic order is undecided, since the lowest states are too close to rank with confidence. One of them has opposed spins and no net moment, and the values are for another.", "This is the lowest state found from 12 collinear starts. The list's distances and energies, per Ag, are from rougher runs with fewer k-points, on the structure relaxed from parallel spins. With the full k-points, and relaxed only where that promised a gain, the best other state lies 2.2 meV per Ag higher. The list leaves out further states, from +11.4 up.", "The minority spin has a gap of 0.62 eV, with the Fermi level within 0.05 eV of its upper edge.", "The ground state's bands, in r²SCAN+rVV10, touch or overlap only slightly, and that functional can close a real gap."]}}